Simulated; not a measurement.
{"formula": "Ti3Cu4Ga4", "space_group": "Immm", "property": "Bader charges", "method": {"name": "r²SCAN, with Bader's analysis of the density", "program": "our DFT code", "known_error": "In our tests on over 100 crystals, our DFT code's and VASP's mean charges of an element differed by 0.01 e in the median, and by about 0.3 e at most, in perchlorates, where our DFT code's match a calculation with all the electrons."}, "notes": ["Sites are numbered by element in the order of the structure's list, and are given only where an element's atoms differ by 0.05 e or more.", "A Bader charge is not an oxidation state: in a salt it's usually smaller, and in an alloy it also counts how the atoms share the space.", "Our own script averages the atoms' charges, and gives any maximum of the density on a bond between two like atoms of a non-metal or metalloid to those atoms.", "Electrons between the atoms, as in an electride, count as an atom's unless the density has a maximum there.", "The remaining notes are on the crystal's structure and ground state.", "r²SCAN can give a metal moments that are too large, or that the real one lacks, and can choose the wrong order."], "values": {"mean_charges_e": {"Ti": 1.25, "Cu": -0.44, "Ga": -0.5}, "charges_of_unlike_sites_e": {"Ti1": 1.22, "Ti2": 1.27, "Cu1": -0.24, "Cu2": -0.65, "Ga1": -0.6, "Ga2": -0.39}, "mean_basin_volumes_Å3": {"Ti": 11.2, "Cu": 14.2, "Ga": 16.4}}, "structure": {"cell": {"a": 2.902, "b": 4.152, "c": 25.887}, "sites": [["Ti", "2a", 0, 0, 0], ["Ti", "4j", 0.5, 0, 0.36], ["Cu", "4i", 0, 0, 0.265], ["Cu", "4j", 0.5, 0, 0.093], ["Ga", "4i", 0, 0, 0.4517], ["Ga", "4j", 0.5, 0, 0.1847]], "relaxed_in": "r²SCAN", "starting_structure": "a calculated one from the Alexandria database"}, "ground_state": {"method": "r²SCAN", "program": "our DFT code", "energy_above_hull_meV_per_atom": 23, "magnetic_order": "antiferromagnetic"}, "run_times": {"this_property": ["Our DFT code, r²SCAN single point with Bader charges (22 atoms, 324 k-points, spin-polarised): 1.8 min on 16 vCPUs (AMD EPYC)."]}}